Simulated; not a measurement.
{"material": "amorphous SiO₂/largely crystalline HfO₂ with an oxide layer of 75% Ta and 25% Dy", "family": "dipole layers between amorphous silica and largely crystalline hafnia", "design": {"dopant": "Dy", "codopant": "Ta", "share": 75}, "added_cations_1e14_per_cm2": {"Dy": 1.81, "Ta": 5.44}, "method": "Learned potentials made this structure. NEP89 quenched the two films, and PET-MAD relaxed them, and then, with every mass set to 25 u, melted the middle of the stack at 5000 K, held it at 3200 K for 4.5 ps, cooled it to 1400 K in 9 ps and then to 100 K, and relaxed it. r²SCAN in our DFT code at 500 eV (PAW, Γ point, dipole correction) then relaxed it for up to 12 steps, towards 0.12 eV/Å. Atoms tagged 0 stayed where the potentials put them, and those tagged 2 moved as one body. The undoped stacks' and crystalline oxides' values were calculated beforehand in our DFT code, with the same PAW files. A threshold shift is the vacuum step of a blank, which is the same stack with a layer of HfO₂, less this stack's. The learned potential is poor for open 4f shells, so it melted Y in place of Dy, and only the DFT relaxation tells the two apart. There Dy is trivalent, with its 4f electrons held in the core, so their levels are left out of the gap.", "check_against_measurements": "This method missed its check: for six elements, differences between mean shifts were 0.32 V off, where 0.25 was allowed and predicting no change gives 0.44. That supports a large change's direction, and not its size. The other quantities are unchecked. Measured with Dy alone, in other stacks: about −0.25 V from a 1 nm cap, of which an unknown share reached the interface (Van Elshocht et al., Journal of Vacuum Science and Technology B 27, 209, 2009).", "limits": "There is no silicon channel, gate metal or fixed charge, and the layer was put at the interface by hand. The potentials have no explicit long-range electrostatics. PET-MAD's energies favour large dipoles more than r²SCAN's do, so it probably exaggerates differences between layers. The slab's free faces can set its gap. The melt's height is fixed by an assumed volume for each oxide, which the added thickness mostly repeats.", "note": "This is one small glass. Its step scatters from glass to glass by 0.6 to 1.2 V, depending on the layer, so only the mean of many is a prediction. A state's shares are as our DFT code divides it among the atoms, and another division would give other shares.", "caution": "Some of these results are doubtful; see the notes after them.", "zero_of_the_shifts": "The blank only adds HfO₂ to HfO₂, which should shift nothing, yet its vacuum step lies 0.26 ± 0.05 V from that of the stack with no layer, for an unknown cause. So the zero of these shifts is unsure by about that much, and those from the blank were mostly more negative than the measured ones. This layer's mean shift is negative from the blank and positive from the stack with no layer, so the calculation doesn't show which way it moves a threshold.", "threshold_shift_of_all_cells_V": {"mean": -0.129, "standard_error": 0.079, "cells": 127, "mean_from_the_stack_with_no_layer": 0.136}, "r2SCAN": {"vacuum_step_hafnia_less_silica_eV": -0.57, "slab_gap_eV": 3.542, "highest_filled_state_shares": {"O": 0.96, "Si": 0.0, "Hf": 0.04, "Ta": 0.0, "Dy": 0.0}, "lowest_empty_state_shares": {"O": 0.35, "Si": 0.02, "Hf": 0.01, "Ta": 0.62, "Dy": 0.0}, "threshold_shift_V": -0.178, "largest_force_left_eV_per_angstrom": 0.114, "dopants": {"Dy": {"effective_coordination_number": 5.62, "oxygen_bond_angstrom": 2.274, "share_of_its_oxygens_on_Si": 0.1, "share_of_its_oxygens_on_Hf": 0.9}, "Ta": {"effective_coordination_number": 4.96, "oxygen_bond_angstrom": 1.934, "share_of_its_oxygens_on_Si": 0.33, "share_of_its_oxygens_on_Hf": 0.52}}, "Si_O_Si_bridges": 44, "oxygens_on_one_Si": 9, "O_O_bonds": 0}, "structure_from_the_learned_potentials": {"cell_angstrom": [10.5, 10.5, 30.0], "elements": "O Si Si O Si Si O O O O O O O O Si Si O Si O O Si O Si O O O O O O O O O Si Si Si Si O Si O O O O O O O O O Si Si Si O O Si O Si Si Si O O Si O Si O O O O O O O O Si O O O O Hf O Hf Hf O O Hf O O Hf O O O O O O O O O Hf O O O O Hf Hf O Hf Hf Hf O O Hf O Hf O O Hf Hf Hf O Hf O Hf Hf O Hf O O O O O O O O O O O O Hf O O Hf O O Hf Hf O O Ta O Ta O Ta O Ta O O Dy O Ta O O Dy O O O Ta O O O O O O O", "tags": "00111101010010011110101010000111100000111001111110000100010111100000100121211221211121122222111212121221122221222221121211111112212111122221121211111111111111111111111111", "positions_angstrom": [[3.792, 8.636, 7.849], [7.759, 6.128, 6.116], [9.732, 1.301, 9.709], [7.481, 9.486, 12.422], [10.415, 8.801, 9.09], [2.084, 9.346, 11.144], [2.529, 9.743, 5.92], [4.149, 4.952, 10.023], [0.84, 8.974, 7.724], [9.559, 7.425, 9.101], [9.82, 1.981, 8.252], [0.315, 0.647, 6.232], [0.959, 8.611, 10.298], [5.934, 2.507, 5.826], [5.158, 8.145, 8.591], [6.406, 0.169, 11.95], [6.493, 0.392, 10.349], [3.18, 1.14, 9.275], [1.434, 10.093, 12.408], [5.305, 6.587, 8.208], [9.095, 1.137, 14.507], [7.894, 6.068, 7.727], [4.439, 3.468, 10.615], [7.062, 10.428, 5.78], [8.637, 2.28, 10.465], [6.581, 5.103, 5.668], [7.075, 1.338, 7.978], [5.059, 8.904, 5.543], [7.426, 7.683, 5.707], [5.193, 8.327, 10.167], [3.052, 8.183, 11.721], [4.997, 9.897, 12.281], [8.546, 3.792, 11.09], [0.003, 4.905, 6.255], [1.467, 10.311, 7.005], [2.9, 5.617, 6.049], [6.392, 8.9, 7.848], [5.436, 4.038, 6.134], [4.625, 3.594, 12.203], [5.414, 7.336, 12.571], [5.863, 2.896, 10.04], [0.161, 3.307, 6.102], [8.515, 2.015, 5.929], [7.242, 3.97, 12.07], [8.704, 2.691, 14.414], [0.482, 1.402, 10.78], [3.173, 2.5, 10.2], [5.734, 2.954, 13.224], [6.083, 1.502, 9.232], [7.073, 1.446, 6.36], [10.377, 5.223, 7.854], [4.625, 1.343, 8.558], [3.629, 8.592, 6.214], [8.74, 4.926, 9.943], [6.535, 8.962, 6.209], [9.963, 1.967, 6.632], [4.356, 5.309, 8.473], [1.61, 2.002, 13.235], [9.2, 5.596, 5.534], [0.649, 1.006, 12.369], [3.01, 10.366, 10.271], [4.621, 8.434, 11.662], [9.548, 10.182, 9.413], [1.372, 5.433, 5.581], [4.016, 4.548, 5.462], [2.956, 5.472, 7.675], [5.168, 4.098, 7.749], [2.117, 0.875, 8.079], [7.99, 6.442, 13.508], [3.246, 7.139, 5.642], [9.157, 5.873, 8.707], [9.615, 4.167, 12.307], [4.333, 7.419, 24.538], [7.806, 0.282, 15.01], [0.836, 10.233, 24.493], [6.064, 10.27, 20.445], [4.295, 9.276, 20.966], [0.835, 3.613, 23.003], [4.336, 8.865, 23.016], [7.872, 6.393, 20.581], [6.087, 5.028, 22.521], [2.704, 5.172, 20.398], [9.624, 3.607, 19.08], [7.876, 8.784, 17.316], [4.334, 3.612, 23.005], [2.533, 0.992, 15.981], [2.507, 8.745, 18.893], [6.087, 10.278, 22.531], [0.834, 4.979, 24.478], [7.833, 10.233, 24.492], [7.837, 4.98, 24.478], [2.585, 5.027, 22.522], [7.785, 3.796, 20.804], [10.282, 0.896, 15.534], [2.514, 10.146, 20.344], [7.832, 2.175, 24.534], [0.86, 3.837, 20.897], [7.832, 7.42, 24.536], [9.309, 6.105, 18.412], [6.084, 6.275, 24.108], [9.602, 5.199, 20.441], [4.333, 2.173, 24.536], [0.835, 8.867, 23.018], [0.804, 0.208, 17.027], [4.138, 1.19, 17.636], [2.586, 2.498, 22.721], [9.585, 7.752, 22.726], [7.835, 8.866, 23.017], [9.584, 10.279, 22.536], [6.019, 5.063, 20.363], [6.084, 7.752, 22.725], [2.584, 10.279, 22.534], [9.584, 6.274, 24.108], [9.583, 1.032, 24.117], [2.584, 6.275, 24.108], [0.857, 9.113, 20.926], [7.742, 2.597, 18.96], [0.835, 2.175, 24.532], [9.678, 10.258, 20.359], [6.084, 1.028, 24.115], [2.578, 6.221, 18.574], [2.586, 4.712, 17.087], [6.498, 6.317, 18.433], [4.666, 0.906, 19.53], [0.881, 1.074, 20.679], [6.833, 1.133, 17.59], [6.135, 8.786, 19.089], [9.584, 2.5, 22.722], [4.339, 10.231, 24.49], [4.444, 6.359, 20.269], [4.336, 4.979, 24.478], [4.339, 3.949, 20.952], [9.614, 8.519, 19.185], [7.821, 0.974, 20.186], [0.852, 7.44, 18.436], [9.586, 5.027, 22.52], [6.083, 2.5, 22.722], [7.833, 3.614, 23.003], [2.585, 7.753, 22.726], [6.056, 3.65, 18.856], [0.908, 2.509, 19.293], [2.585, 1.03, 24.116], [7.857, 9.031, 20.844], [0.835, 7.419, 24.537], [2.801, 2.341, 14.685], [4.575, 2.171, 14.182], [6.949, 7.956, 13.451], [9.679, 0.792, 13.015], [7.797, 7.712, 19.141], [6.434, 8.48, 15.089], [9.79, 4.628, 17.119], [0.76, 6.309, 20.284], [4.272, 5.785, 16.752], [5.942, 4.421, 16.755], [9.273, 5.091, 15.332], [6.847, 10.06, 16.512], [2.533, 3.73, 18.92], [8.064, 3.69, 17.142], [4.406, 7.462, 18.37], [2.375, 4.053, 15.102], [0.686, 8.818, 16.945], [10.058, 0.863, 18.527], [8.388, 4.429, 13.774], [0.84, 5.89, 16.935], [6.498, 1.568, 12.728], [0.669, 3.303, 17.156], [2.258, 0.941, 18.496], [6.43, 3.967, 14.366], [4.168, 2.999, 16.792], [4.932, 10.031, 16.762]]}, "structure_after_r2SCAN": {"cell_angstrom": [10.5, 10.5, 30.0], "elements": "O Si Si O Si Si O O O O O O O O Si Si O Si O O Si O Si O O O O O O O O O Si Si Si Si O Si O O O O O O O O O Si Si Si O O Si O Si Si Si O O Si O Si O O O O O O O O Si O O O O Hf O Hf Hf O O Hf O O Hf O O O O O O O O O Hf O O O O Hf Hf O Hf Hf Hf O O Hf O Hf O O Hf Hf Hf O Hf O Hf Hf O Hf O O O O O O O O O O O O Hf O O Hf O O Hf Hf O O Ta O Ta O Ta O Ta O O Dy O Ta O O Dy O O O Ta O O O O O O O", "tags": "00111101010010011110101010000111100000111001111110000100010111100000100121211221211121122222111212121221122221222221121211111112212111122221121211111111111111111111111111", "positions_angstrom": [[3.792, 8.636, 7.849], [7.759, 6.128, 6.116], [9.804, 1.299, 9.715], [7.604, 9.485, 12.337], [10.461, 8.782, 9.112], [2.159, 9.309, 11.139], [2.529, 9.743, 5.92], [4.148, 4.939, 10.016], [0.84, 8.974, 7.724], [9.576, 7.42, 9.114], [9.82, 1.981, 8.252], [0.315, 0.647, 6.232], [1.038, 8.56, 10.287], [5.934, 2.507, 5.826], [5.158, 8.145, 8.591], [6.513, 0.166, 11.928], [6.519, 0.387, 10.322], [3.189, 1.132, 9.282], [1.505, 10.098, 12.368], [5.305, 6.587, 8.208], [9.296, 1.152, 14.474], [7.894, 6.068, 7.727], [4.479, 3.469, 10.626], [7.062, 10.428, 5.78], [8.708, 2.258, 10.482], [6.581, 5.103, 5.668], [7.075, 1.338, 7.978], [5.059, 8.904, 5.543], [7.426, 7.683, 5.707], [5.214, 8.338, 10.162], [3.139, 8.183, 11.758], [5.098, 9.907, 12.292], [8.602, 3.771, 11.089], [0.003, 4.905, 6.255], [1.467, 10.311, 7.005], [2.9, 5.617, 6.049], [6.392, 8.9, 7.848], [5.436, 4.038, 6.134], [4.751, 3.635, 12.193], [5.549, 7.346, 12.555], [5.898, 2.903, 10.023], [0.161, 3.307, 6.102], [8.515, 2.015, 5.929], [7.316, 3.897, 12.107], [8.926, 2.716, 14.443], [0.602, 1.435, 10.72], [3.22, 2.474, 10.24], [5.988, 3.033, 13.129], [6.086, 1.499, 9.23], [7.073, 1.446, 6.36], [10.377, 5.223, 7.854], [4.625, 1.343, 8.558], [3.629, 8.592, 6.214], [8.716, 4.915, 9.934], [6.535, 8.962, 6.209], [9.963, 1.967, 6.632], [4.356, 5.309, 8.473], [1.821, 2.021, 13.144], [9.2, 5.596, 5.534], [0.804, 1.054, 12.316], [3.061, 10.33, 10.241], [4.712, 8.438, 11.688], [9.623, 10.176, 9.448], [1.372, 5.433, 5.581], [4.016, 4.548, 5.462], [2.956, 5.472, 7.675], [5.168, 4.098, 7.749], [2.117, 0.875, 8.079], [8.147, 6.426, 13.416], [3.246, 7.139, 5.642], [9.157, 5.873, 8.707], [9.694, 4.18, 12.255], [4.613, 7.36, 24.498], [8.01, 0.277, 14.935], [1.116, 10.174, 24.453], [6.333, 10.218, 20.406], [4.576, 9.224, 20.925], [1.115, 3.554, 22.963], [4.616, 8.806, 22.976], [8.141, 6.354, 20.551], [6.367, 4.969, 22.481], [2.985, 5.121, 20.363], [9.915, 3.578, 19.039], [8.128, 8.766, 17.274], [4.614, 3.553, 22.965], [2.79, 1.017, 15.914], [2.81, 8.685, 18.873], [6.367, 10.219, 22.491], [1.114, 4.92, 24.438], [8.113, 10.173, 24.452], [8.117, 4.921, 24.438], [2.865, 4.968, 22.482], [8.074, 3.744, 20.757], [10.505, 0.841, 15.459], [2.803, 10.095, 20.301], [8.113, 2.116, 24.494], [1.139, 3.79, 20.859], [8.113, 7.36, 24.497], [9.559, 6.057, 18.376], [6.364, 6.216, 24.068], [9.875, 5.16, 20.412], [4.613, 2.114, 24.496], [1.115, 8.808, 22.978], [1.068, 0.212, 16.962], [4.392, 1.182, 17.589], [2.866, 2.439, 22.681], [9.865, 7.693, 22.686], [8.115, 8.807, 22.977], [9.864, 10.22, 22.496], [6.296, 4.999, 20.329], [6.364, 7.693, 22.685], [2.864, 10.22, 22.494], [9.864, 6.214, 24.068], [9.863, 0.972, 24.077], [2.864, 6.215, 24.068], [1.136, 9.059, 20.867], [8.04, 2.552, 18.92], [1.115, 2.116, 24.493], [9.954, 10.206, 20.314], [6.364, 0.968, 24.075], [2.847, 6.179, 18.545], [2.868, 4.689, 17.054], [6.776, 6.256, 18.386], [4.933, 0.837, 19.47], [1.158, 1.028, 20.637], [7.124, 1.107, 17.54], [6.403, 8.731, 19.058], [9.864, 2.441, 22.682], [4.619, 10.172, 24.45], [4.726, 6.298, 20.219], [4.616, 4.919, 24.438], [4.619, 3.892, 20.903], [9.879, 8.466, 19.141], [8.093, 0.921, 20.134], [1.142, 7.419, 18.407], [9.866, 4.968, 22.481], [6.363, 2.44, 22.682], [8.114, 3.555, 22.964], [2.865, 7.694, 22.686], [6.347, 3.587, 18.824], [1.188, 2.471, 19.263], [2.865, 0.97, 24.076], [8.127, 8.979, 20.798], [1.115, 7.36, 24.497], [3.042, 2.352, 14.595], [4.827, 2.245, 14.143], [7.119, 7.952, 13.391], [9.831, 0.877, 12.953], [8.063, 7.667, 19.105], [6.659, 8.468, 15.045], [10.055, 4.605, 17.091], [1.027, 6.263, 20.239], [4.538, 5.772, 16.736], [6.214, 4.411, 16.76], [9.5, 5.143, 15.31], [7.092, 10.036, 16.466], [2.807, 3.687, 18.882], [8.346, 3.653, 17.104], [4.679, 7.414, 18.338], [2.627, 4.048, 15.069], [0.998, 8.825, 16.941], [10.335, 0.831, 18.484], [8.572, 4.455, 13.81], [1.111, 5.865, 16.909], [6.66, 1.564, 12.688], [0.929, 3.268, 17.107], [2.524, 0.896, 18.444], [6.656, 4.01, 14.364], [4.44, 3.012, 16.786], [5.179, 10.032, 16.721]]}, "notes_on_the_results": {"known_limit": "Where our DFT code holds a lanthanide's 4f shell in the core, it uses pslibrary's PAW files with an added f projector. That projector was set by agreement with VASP, so a repeat in VASP isn't wholly independent. "}, "run_times": ["melt and quench of 2 cells with the learned potential PET-MAD, 64 runs (170 atoms): 2,599 to 6,915 s each on 4 vCPUs (AMD EPYC, Intel Xeon).", "r²SCAN relaxation in our DFT code, 128 runs (170 atoms): 125 to 1,267 s each on 16 vCPUs (AMD EPYC, Intel Xeon).", "HSE06 single point in our DFT code, 4 runs (170 atoms): 543 to 1,200 s each on 16 vCPUs (AMD EPYC, Intel Xeon)."]}